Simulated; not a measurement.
{"formula": "BaMg2Sn2O7", "space_group": "I4/mmm", "property": "Bader charges", "method": {"name": "r²SCAN, with Bader's analysis of the density", "program": "our DFT code", "known_error": "In our tests on over 100 crystals, our DFT code's and VASP's mean charges of an element differed by 0.01 e in the median, and by about 0.3 e at most, in perchlorates, where our DFT code's match a calculation with all the electrons."}, "notes": ["Sites are numbered by element in the order of the structure's list, and are given only where an element's atoms differ by 0.05 e or more.", "A Bader charge is not an oxidation state: in a salt it's usually smaller, and in an alloy it also counts how the atoms share the space.", "Our own script averages the atoms' charges, and gives any maximum of the density on a bond between two like atoms of a non-metal or metalloid to those atoms.", "The values leave out spin–orbit coupling.", "The remaining notes are on the crystal's structure and ground state.", "The gap of an oxide of Zn, Cd, In or tetravalent Sn in r²SCAN is often half the real one."], "structure": {"cell": {"a": 4.144, "c": 17.229}, "sites": [["Ba", "2a", 0, 0, 0], ["Mg", "4d", 0, 0.5, 0.25], ["Sn", "4e", 0, 0, 0.3826], ["O", "2b", 0, 0, 0.5], ["O", "4e", 0, 0, 0.2639], ["O", "8g", 0, 0.5, 0.1228]], "relaxed_in": "r²SCAN", "starting_structure": "a calculated one from the Alexandria database"}, "values": {"mean_charges_e": {"Ba": 1.59, "Mg": 1.75, "Sn": 2.58, "O": -1.46}, "charges_of_unlike_sites_e": {"O1": -1.4, "O2": -1.57, "O3": -1.43}, "mean_basin_volumes_Å3": {"Ba": 22.1, "Mg": 4.6, "Sn": 9.5, "O": 13.9}}, "ground_state": {"method": "r²SCAN", "program": "our DFT code", "energy_above_hull_meV_per_atom": 44, "magnetic_order": "none"}, "run_times": {"this_property": ["Our DFT code, r²SCAN single point with Bader charges (12 atoms, 243 k-points): 9 s on 4 vCPUs (AMD EPYC)."]}}